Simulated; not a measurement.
{"formula": "RuPt2Sn4", "space_group": "R-3m", "property": "relaxed structure and formation energy", "method": {"name": "r²SCAN", "program": "our DFT code", "known_error": "On alloys and other crystals with few anions or none in our tests, it missed measured formation enthalpies by 0.05 eV per atom and volumes by 1.5% on average. Its competing phases and elements may have used any of our builds. Put on one zero, their energies agreed within 0.13 meV per atom in nine of ten, but about one magnetic run in fifty ended in another state."}, "notes": ["A learned potential took the relaxation's first steps, and DFT finished it. No distortion of lower symmetry was looked for, except any that an order of spins or orbitals brings, so the crystal may be unstable against one.", "The values with spin–orbit coupling rest on a further run, with no atom moved. All the others leave it out. In our tests on six compounds, our DFT code and VASP differed by 0.01 eV per atom on average in the coupling's effect on the formation energy.", "The hull is built from a list of measured and predicted phases of these elements, in the same method. Most of those were relaxed by a learned potential and then loosely by DFT, which in a few left the potential's cell as it was.", "In our tests the cohesive energies of 22 transition metals missed by 0.4 eV per atom on average, and a compound carries its elements' errors in proportion.", "The states at the Fermi level are averaged over about 0.1 eV.", "A label such as Sn1 counts that element's sites, in the structure's order.", "The formation energy is relative to hcp Ru, fcc Pt and grey Sn.", "Our list of phases has no other structure of this formula, so none was compared.", "r²SCAN puts grey tin, the reference for Sn, about 0.1 eV per atom too far below white tin, the metal (against the real difference in Mehl et al., arXiv:2010.07168). So a metal's formation energy can be about 0.1 eV too high for each Sn atom, as our fit to measured intermetallics also finds, with a wide scatter. That changes its energy above the hull only where elemental Sn is a competing phase."], "structure": {"cell": {"a": 4.217, "c": 28.521}, "sites": [["Ru", "3a", 0, 0, 0], ["Pt", "6c", 0, 0, 0.0965], ["Sn", "6c", 0, 0, 0.1996], ["Sn", "6c", 0, 0, 0.3763]], "relaxed_in": "r²SCAN", "before_relaxation": {"source": "a calculated one from the Alexandria database", "space_group": "R-3m", "cell": {"a": 4.257, "c": 28.736}, "sites": [["Ru", "3a", 0, 0, 0], ["Pt", "6c", 0, 0, 0.0962], ["Sn", "6c", 0, 0, 0.1999], ["Sn", "6c", 0, 0, 0.3763]]}}, "values": {"formation_energy_eV_per_atom": -0.329, "energy_above_hull_meV_per_atom": 86, "cohesive_energy_eV_per_atom": 4.72, "band_gap_eV": 0.0, "states_at_fermi_level_per_eV_per_atom": 0.42, "unenhanced_sommerfeld_coefficient_mJ_per_K2_per_mol_of_atoms": 1.0, "density_g_per_cm3": 10.96, "volume_Å3_per_atom": 20.91, "magnetic_order": "none", "formation_energy_with_spin_orbit_eV_per_atom": -0.311, "band_gap_with_spin_orbit_eV": 0.0, "states_at_fermi_level_with_spin_orbit_per_eV_per_atom": 0.43, "dimensions_of_bonding": 3, "is_polar": false, "nearest_neighbours_Å": {"Pt–Sn": 2.66, "Ru–Sn": 2.73}, "neighbours": {"Ru": "6 Sn at 2.73 Å and 2 Pt at 2.75 Å", "Pt": "7 Sn (3 at 2.66, 3 at 2.87 and 1 at 2.94 Å) and 1 Ru at 2.75 Å", "Sn1": "4 Pt (3 at 2.66 and 1 at 2.94 Å) and 3 Sn at 3.08 Å", "Sn2": "3 Ru at 2.73 Å, 3 Pt at 2.87 Å and 6 Sn (3 at 3.45 and 3 at 3.55 Å)"}, "lowest_mixture_of_other_formulas": [{"formula": "PtSn", "space_group": "P6_3/mmc", "share_of_atoms": 0.571, "formation_energy_eV_per_atom": -0.607, "structure_is_from": "the Materials Project"}, {"formula": "Ru3Sn7", "space_group": "Im-3m", "share_of_atoms": 0.286, "formation_energy_eV_per_atom": -0.166, "structure_is_from": "the Materials Project"}, {"formula": "Ru2Sn3", "space_group": "P-4c2", "share_of_atoms": 0.143, "formation_energy_eV_per_atom": -0.151, "structure_is_from": "the Materials Project"}], "energy_above_that_mixture_meV_per_atom": 86}, "notes_on_the_results": {"notes": ["No lower state came from starting with parallel or opposed spins."]}, "run_times": {"relaxation_and_ground_state": ["The learned potential PET-MAD, first guess at the structure, which DFT may not use (7 atoms): 11 s on 4 vCPUs (AMD EPYC).", "Our DFT code, r²SCAN single point, 7 runs (7 atoms): from 8 s (81 k-points, spin-polarised) to 25 s (338 k-points, light settings) on 4 vCPUs, summing to 1.9 min.", "Our DFT code, r²SCAN single point, 3 runs (14 atoms, spin-polarised, light settings): from 8 s (169 k-points) to 21 s (196 k-points) on 16 vCPUs (AMD EPYC), summing to 43 s.", "Our DFT code, r²SCAN relaxation (7 atoms, 338 k-points, 5 steps): 24 s on 4 vCPUs (Intel Xeon).", "Our DFT code, r²SCAN single point with band energies (7 atoms, 392 k-points, bands at 180 k-points): 13 s on 16 vCPUs (Intel Xeon).", "Our DFT code, r²SCAN single point with density of states (7 atoms, 121 k-points, 968-point k-mesh for the density of states): 22 s on 4 vCPUs (Intel Xeon).", "Our DFT code, r²SCAN+SOC single point with density of states (7 atoms, 121 k-points, 968-point k-mesh for the density of states): 11 s on 16 vCPUs (AMD EPYC).", "Together these used 29 vCPU-minutes."]}}